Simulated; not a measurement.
{"formula": "C44H22F4N4", "space_group": "P-1", "property": "effective masses", "method": {"name": "r²SCAN+rVV10 without spin–orbit coupling or phonons, as the bare bands' conductivity masses, averaged over each edge's carriers at 300 K", "program": "The DFT code and BoltzTraP2 26.3.1", "known_error": "We have no test on crystals of molecules, whose masses depend strongly on the functional, and whose real carriers often hop as small polarons."}, "notes": ["A carrier's mass is the harmonic mean over directions.", "The distance to the next band is the least at one k-point, among the states within 0.1 eV of the edge.", "Values are capped at 50 mₑ. A heavier mass is only rough, and the interpolation's noise can make it far too light.", "Coordinates of k are in the reciprocal axes of the conventional cell."], "caution": "The crystal's structure or ground state is in some doubt; see the notes after the results.", "values": {"electron_mass_mₑ": 2.3, "electron_masses_by_direction_mₑ": {"at 2° from a": 0.94, "at 5° from the normal to the ab plane": 4.5, "at 5° from b": 38}, "electron_density_of_states_mass_mₑ": 2.8, "effective_density_of_conduction_states_at_300_K_per_cm3": 1.2e+20, "conduction_bottom_at": "zone-boundary point k = (0, 0.5, 0)", "distance_to_the_next_conduction_band_eV": 2.14, "hole_mass_mₑ": 2.4, "hole_masses_by_direction_mₑ": {"along b": 0.94, "at 2° from a": 5.4, "normal to the ab plane": "over 50"}, "hole_density_of_states_mass_mₑ": 4.1, "effective_density_of_valence_states_at_300_K_per_cm3": 2e+20, "valence_top_at": "zone-boundary point k = (0, 0.5, 0)", "distance_to_the_next_valence_band_eV": 0.03}, "structure": {"cell": {"a": 6.861, "b": 9.3, "c": 11.736, "alpha": 84.2, "beta": 84.95, "gamma": 89.68}, "sites": [["C", "2i", 0.0622, 0.1257, 0.0385], ["C", "2i", 0.0264, 0.1852, 0.7219], ["C", "2i", 0.0188, 0.5846, 0.3923], ["C", "2i", 0.0381, 0.6694, 0.2847], ["C", "2i", 0.0631, 0.354, 0.5085], ["C", "2i", 0.0819, 0.4385, 0.4008], ["C", "2i", 0.1071, 0.1262, 0.6259], ["C", "2i", 0.1277, 0.208, 0.5174], ["C", "2i", 0.1226, 0.606, 0.1873], ["C", "2i", 0.1384, 0.903, 0.9536], ["C", "2i", 0.1982, 0.0308, -0.0067], ["C", "2i", 0.166, 0.3778, 0.3016], ["C", "2i", 0.185, 0.465, 0.1955], ["C", "2i", 0.2115, 0.1501, 0.4168], ["C", "2i", 0.2299, 0.2317, 0.3128], ["C", "2i", 0.2831, 0.8004, 0.9027], ["C", "2i", 0.3804, 0.3874, 0.8212], ["C", "2i", 0.4172, 0.5618, 0.5947], ["C", "2i", 0.4362, 0.6414, 0.4906], ["C", "2i", 0.4613, 0.334, 0.7186], ["C", "2i", 0.4798, 0.415, 0.6113], ["C", "2i", 0.4764, 0.8112, 0.2631], ["H", "2i", 0.01, 0.1205, 0.8044], ["H", "2i", 0.1119, 0.2255, 0.0669], ["H", "2i", 0.1565, 0.0148, 0.6327], ["H", "2i", 0.1372, 0.6713, 0.1051], ["H", "2i", 0.2615, 0.039, 0.4232], ["H", "2i", 0.252, 0.421, 0.1194], ["H", "2i", 0.3528, 0.0567, -0.0118], ["H", "2i", 0.2138, 0.6983, 0.891], ["H", "2i", 0.2946, 0.1845, 0.2377], ["H", "2i", 0.403, 0.7763, 0.9572], ["H", "2i", 0.3497, 0.8471, 0.8192], ["N", "2i", 0.3167, 0.4209, 0.9094], ["N", "2i", 0.4272, 0.9292, 0.2408], ["F", "2i", 0.3355, 0.6236, 0.6842], ["F", "2i", 0.3718, 0.7769, 0.4842]], "relaxed_in": "r²SCAN+rVV10", "starting_structure": "a measured one from the Crystallography Open Database"}, "ground_state": {"method": "r²SCAN+rVV10", "program": "dft", "energy_above_hull_meV_per_atom": 310, "magnetic_order": "none"}, "notes_on_the_results": {"notes": ["Holes, whose edge lies at the zone-boundary point k = (0, 0.5, 0): 0.94 mₑ along b, 5.36 at 2° from a and 120 normal to the ab plane, with a harmonic mean of 2.39. Their density-of-states mass, with all bands and valleys, is 4.05 mₑ. At the edge's own wavevector, the next band lies 0.10 eV lower. Among the states within 0.1 eV of the edge, that vertical distance falls to about 0.03 eV.", "The remaining notes are on the crystal's structure and ground state.", "The crystal's relaxation moved far from the starting structure.", "Its volume ends 6% smaller than in the measured structure from which it began. The calculation leaves out thermal and zero-point expansion.", "In our tests on crystals of molecules, so narrow a gap in r²SCAN+rVV10 was typically 25 to 40% narrower than HSE06's, which may itself be too narrow."]}, "run_times": {"this_property": ["r²SCAN+rVV10 single point with band energies, 5 runs (74 atoms, 36 k-points): from 50 s (bands at 270 k-points) to 2.5 min (bands at 320 k-points) on 16 vCPUs, summing to 7.0 min.", "BoltzTraP2, band interpolation and Boltzmann transport (74 atoms, 4 bands, 554 irreducible k-points): 5 s on 4 vCPUs (AMD EPYC).", "Together these used 1.9 vCPU-hours."]}}